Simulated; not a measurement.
{"formula": "V3FeRu4", "space_group": "R-3m", "property": "optical response and colour of a metal", "method": {"name": "r²SCAN", "program": "dft", "known_error": "In our tests on 21 metals, its reflectance near 633 nm missed the measured one by 4 percentage points in the median, but by 19 to 28 in copper, TiN and AuAl₂, and in an earlier test by 38 in VN."}, "notes": ["The spectrum is that of independent particles, without local fields or spin–orbit coupling. The free electrons' damping isn't calculated, but taken as 0.1 eV. The transitions between bands are smeared by 0.1 eV, and their lifetimes, which would smooth peaks and dips, are left out.", "A reflectance is a flat surface's at normal incidence, and the colour is that of its mirror reflection in daylight. They and ε are means over polarisations. The film is free-standing and has that mean ε, and the sunlight is AM1.5G. The sphere is far smaller than the wavelength, and a value for a range is a mean over photon energy. The dip is the lowest clear local minimum from 390 to 750 nm, and its place is only rough.", "These are the figures of the magnetic order that is given, and can change much with that order. The plasma energy and colour can be far off if the moments are false.", "The lowest plasmon is taken as the first energy at which ε₁ rises through zero with an ε₂ under 2, or under 5 if that zero is sharp. The strongest peak of energy loss can lie far higher. Over 8 eV ε₁ often grazes zero, so the plasmon can be many eV wide, and another zero could have counted. Its energy hasn't been tested against measurement.", "The remaining notes are on the crystal's structure and ground state.", "r²SCAN can give a metal moments that are too large, or that the real one lacks, and can choose the wrong order."], "structure": {"cell": {"a": 4.22, "c": 20.703}, "sites": [["V", "3a", 0, 0, 0], ["V", "6c", 0, 0, 0.2457], ["Fe", "3b", 0, 0, 0.5], ["Ru", "6c", 0, 0, 0.122], ["Ru", "6c", 0, 0, 0.3722]], "relaxed_in": "r²SCAN", "starting_structure": "a calculated one from the Alexandria database"}, "values": {"unscreened_plasma_energy_of_free_electrons_eV": 3.37, "least_unscreened_plasma_energy_over_polarisations_eV": 3.2, "polarisation_of_plasmon_and_onset": "none, as they are those of the mean ε", "lowest_plasmon_eV": 10.66, "interband_onset_eV": null, "reflectance_percent": {"450 nm": 63, "550 nm": 61, "633 nm": 61, "650 nm": 61}, "permittivity_at_633_nm": {"ε1": 6.5, "ε2": 37}, "dip_in_reflectance": {"wavelength_nm": 600, "reflectance_percent": 60}, "interband_ε2": {"0.5 eV": 76, "0.75 eV": 47, "1 eV": 41, "1.25 eV": 47, "1.5 eV": 48, "2 eV": 36, "3 eV": 38, "5 eV": 11}, "colour_CIELAB": {"L*": 82, "a*": 1, "b*": -2, "C*": 2}, "sunlight_absorbed_by_an_opaque_piece_percent": 37, "daylight_through_a_10_nm_film_percent": 11, "width_of_hyperbolic_range_eV": 0.0, "absorption_of_a_small_sphere_in_water_um2_per_um3": {"400 to 700 nm": 6.7, "700 to 1350 nm": 2.7}, "mean_interband_ε2_from_800_to_2500_nm": 49}, "ground_state": {"method": "r²SCAN", "program": "dft", "energy_above_hull_meV_per_atom": 0, "magnetic_order": "ferrimagnetic"}, "notes_on_the_results": {"notes": ["The free electrons' plasma energy is 3.37 eV (3.5 across c and 3.2 along c). The mean ε₁ first rises through zero at 0.75 eV, but with an ε₂ of 50 that is too damped to count as a plasmon. The lowest zero that is sharp, or has little loss, is the plasmon at 10.66 eV.", "The mean ε₂ of the transitions between bands is already over 1 at 0.3 eV, the lowest energy that is looked at, so no onset is given. A clear window, in which it stays under 1 just above the plasmon, is looked for only where the plasmon lies under 5 eV.", "The absorption of a small sphere of it in water has no strong, clear peak between 0.5 and 5 eV, but rises to 36 μm² per μm³ by 5 eV. The sphere's plasmon needs ε₁ near −3.5 and a small ε₂.", "From 0.71 eV to 0.84 eV, ε₁ is negative for one polarisation and positive for another, and that is the widest of several such stretches. But to count as hyperbolic it has to be larger in size than ε₂ in both, and no such range is 0.05 eV wide. Within that stretch it comes nearest at 0.76 eV, where ε is 6.2 + 44i across c and −8.0 + 60i along c."]}, "run_times": {"this_property": ["r²SCAN single point with independent-particle optics (8 atoms, 1,600 k-points, 135 bands, k·p interpolation between the k-points, spin-polarised): 66 s on 16 vCPUs (AMD EPYC)."]}}